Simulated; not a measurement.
{"formula": "Cu3AsSe4", "space_group": "I-42m", "property": "dilute substitutional solute", "of": {"solute": "Si"}, "method": {"name": "r²SCAN supercell, relaxed in a fixed cell and corrected for its strain", "program": "dft", "known_error": "In pure non-magnetic metals, plain r²SCAN missed 22 measured heats of solution by 0.13 eV on average and up to 0.5, 32 changes of volume by 0.6 Å³ and up to 3.8, with transition metals' the worst, and 18 bindings with a vacancy by 0.07 eV and up to 0.2, and all three heats at saturation were 0.3 to 0.7 eV too high; no compound was checked."}, "notes": ["One atom of Si took the place of one of As or Cu or Se in a supercell of 48 atoms that repeats every 10.4 Å, and the atoms were relaxed in the fixed cell. Each of four unlike sites was calculated.", "An element's sites are numbered in the order in which the structure lists them.", "The remaining notes are on the crystal's structure and ground state.", "r²SCAN puts Cu's and Ag's filled d levels too high, so such a compound's gap is typically 0.6 to 1.1 eV too narrow, and can close."], "caution": "The crystal's structure or ground state is in some doubt; see the notes after the results.", "values": {"replaces": "As", "heat_of_solution_from_its_element_eV": -1.71, "chemical_potential_of_the_replaced_atom_for_that_heat_from_its_element_eV": -0.28, "heat_of_solution_at_saturation_eV": -0.09, "change_of_volume_Å3_per_solute_atom": -8.6}, "structure": {"cell": {"a": 5.566, "c": 11.049}, "sites": [["Cu", "2a", 0, 0, 0], ["Cu", "4d", 0, 0.5, 0.25], ["As", "2b", 0, 0, 0.5], ["Se", "8i", 0.2462, 0.2462, 0.1289]], "relaxed_in": "r²SCAN", "starting_structure": "a calculated one from the Materials Project"}, "ground_state": {"method": "r²SCAN", "program": "dft", "energy_above_hull_meV_per_atom": 0, "magnetic_order": "none"}, "notes_on_the_results": {"notes": ["Its heat of solution on As is −1.71 eV, counted from Si (space group Fd-3m), so dissolving it gives off heat. That is for the growth of the host that favours the solute most, with a chemical potential, counted from the element at 0 K, of −0.28 eV for As, in equilibrium with solid As₂Se₃ from the Materials Project and solid CuSe from our own calculations. The heat would be −0.15 eV on Cu2, 0.13 eV on Cu1 and 1.28 eV on Se, in the growth that favours each. So those differences needn't be site preferences. The Si prefers the site of As to that of Cu2 by 1.56 eV where the host is grown poorest in As or Cu or Se. At saturation the heat on As is −0.09 eV, with chemical potentials, counted from the elements at 0 K, of −1.42 eV for Si and −0.09 eV for As, in equilibrium with solid Cu₃SiSe₄ from OQMD. That heat depends on how stable solid Cu₃SiSe₄ really is, for which only a predicted structure was used. With little or no cost even then, it may dissolve far beyond the dilute limit, or form a compound that isn't listed.", "With the Si on As, relaxing moves the nearest atoms: 4 Se by 0.13 Å inwards. The Si stays on the site, and as nearest neighbours has 4 Se at 2.32 Å. By the cell's stress and the host's bulk modulus, each atom of Si would shrink the crystal by 8.6 Å³, or 40% of a mean atom's volume. For the fixed cell's strain, 0.01 eV has been taken off its energy there. This state has no moments, and no run started with one on the solute.", "On Cu2 the Si would change the volume by +15.4 Å³, and has 4 Se at 2.27 to 2.29 Å. On Cu1 it would change the volume by +14.6 Å³, and has 4 Se at 2.24 to 2.31 Å. On Se it would change the volume by −3.8 Å³, and has 3 Cu at 2.29 Å and 1 As at 2.46 Å.", "No site between the atoms was calculated. Each cell was relaxed again after the Si had been pushed 0.3 Å off its place, so that no symmetry could hold it. That gained no more than 0.02 eV. A lower form may still have been missed. Zero-point motion and the entropy of vibrations are left out.", "The remaining notes are on the crystal's structure and ground state.", "Learned potentials relaxed some other structures of this formula and put them higher, and DFT didn't calculate them, so one may still be lower."]}, "run_times": {"this_property": ["Choice of a supercell: 4 s on 16 vCPUs (AMD EPYC).", "r²SCAN single point (8 atoms, 1,050 k-points): 56 s on 16 vCPUs (AMD EPYC).", "r²SCAN single point, 10 runs: from 44 s (8 atoms, 1,050 k-points) to 6.1 min (48 atoms, 175 k-points) on 16 vCPUs, summing to 33 min.", "r²SCAN relaxation in a fixed cell, 12 runs (48 atoms, 3×3×3 k-mesh): from 91 s (4 steps) to 2.6 min (8 steps) on 16 vCPUs (AMD EPYC), summing to 23 min.", "Together these used 15 vCPU-hours.", "Its runs, timed or not, include those on the perfect crystal, but not any shared ones behind its elements' energies and its competing phases."]}}